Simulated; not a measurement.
{"formula": "La3SbP2", "space_group": "Immm", "property": "plasma frequency and Fermi velocity", "method": {"name": "r²SCAN+rVV10", "program": "The DFT code and BoltzTraP2 26.3.1", "known_error": "In our tests on 28 metals, its plasma frequencies missed the measured ones by 13% in the median and were mostly too high, most of all in the magnets Fe and FeSn, at 1.7 and 2.6 times the measured."}, "notes": ["BoltzTraP2 interpolated the bands from 454 irreducible k-points. The sums over the Fermi surface are at 300 K, without spin–orbit coupling. The plasma frequency is Drude's, unscreened. All electrons are taken to have one mean free path λ, which isn't calculated. Correlations that make electrons heavier are left out."], "caution": "Some of these results are doubtful; see the notes after them.", "values": {"plasma_frequency_eV": 0.81, "rms_fermi_velocity_1e5_m_per_s": 3.73, "resistivity_times_mean_free_path_1e-16_ohm_m2": 295, "lowest_plasma_frequency_eV": 0.74, "highest_plasma_frequency_eV": 0.88, "resistivity_times_mean_free_path_along_best_axis_1e-16_ohm_m2": 253, "resistivity_times_mean_free_path_along_worst_axis_1e-16_ohm_m2": 328}, "structure": {"cell": {"a": 4.365, "b": 6.247, "c": 13.204}, "sites": [["La", "2a", 0, 0, 0], ["La", "4i", 0, 0, 0.3205], ["Sb", "2d", 0.5, 0, 0.5], ["P", "4j", 0.5, 0, 0.1648]], "relaxed_in": "r²SCAN+rVV10", "starting_structure": "a calculated one from the Alexandria database"}, "ground_state": {"method": "r²SCAN+rVV10", "program": "dft", "energy_above_hull_meV_per_atom": 45, "magnetic_order": "none"}, "notes_on_the_results": {"notes": ["The plasma frequency is 0.88 eV along a, 0.78 along b and 0.74 along c, with a root mean square of 0.81. On their own k-mesh, these sums have 0.054 states per eV and atom at the Fermi level.", "The resistivity times λ is 253 × 10⁻¹⁶ Ω m² along a, 317 along b and 328 along c, with a harmonic mean of 295.", "In this method it has few carriers, whose number rests on a slight overlap of the bands, so these figures are only rough."]}, "run_times": {"this_property": ["r²SCAN+rVV10 single point with band energies (6 atoms, 243 k-points, bands at 77 k-points): 18 s on 4 vCPUs (Intel Xeon).", "r²SCAN+rVV10 single point with band energies, 4 runs (6 atoms, 243 k-points): from 8 s (bands at 192 k-points) to 18 s (bands at 454 k-points) on 16 vCPUs (AMD EPYC), summing to 45 s.", "BoltzTraP2, band interpolation and Boltzmann transport, 3 runs (6 atoms, 5 bands): from 3 s (192 irreducible k-points) to 4 s (454 irreducible k-points) on 4 vCPUs (AMD EPYC), summing to 11 s.", "Together these used 14 vCPU-minutes."]}}